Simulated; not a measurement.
{"material": "amorphous SiO₂/largely crystalline HfO₂ with an oxide layer of 50% Mg and 50% Sr, at 10.9×10¹⁴ cations/cm²", "family": "thinner and thicker dipole layers between amorphous silica and largely crystalline hafnia", "design": {"dopant": "Mg", "codopant": "Sr", "share": 50, "cations": 12}, "added_cations_1e14_per_cm2": {"Mg": 5.44, "Sr": 5.44}, "method": "Learned potentials made this structure. NEP89 quenched the two films, and PET-MAD relaxed them, and then, with every mass set to 25 u, melted the middle of the stack at 5000 K, held it at 3200 K for 4.5 ps, cooled it to 1400 K in 9 ps and then to 100 K, and relaxed it. r²SCAN at 500 eV (PAW, Γ point, dipole correction) then relaxed it for up to 12 steps, towards 0.12 eV/Å. Atoms tagged 0 stayed where the potentials put them, and those tagged 2 moved as one body. The undoped stacks' and crystalline oxides' values were calculated beforehand in the DFT code, with the same PAW files. A threshold shift is the vacuum step of a blank, which is the same stack with a layer of HfO₂, less this stack's. The blank's layer has as many cations as this one. What HSE06 adds to the blank is taken from a blank with eight. No cell was tested for whether bonds still join the silica to the hafnia.", "check_against_measurements": "At this dose the method failed its check. With La, Al and Y, mean shifts from the blank were 0.37 V off, where predicting no shift gives 0.29, though the three came out in the measured order. From the stack with no layer, which wasn't the check's zero, they were 0.20 V off. The measured values were interpolated or scaled from other doses, and the other elements and quantities are unchecked at this one. Measured with Mg alone, in other stacks: −0.2 V (Ritzenthaler et al., ICICDT 2015) and −0.5 V (Sato et al., VLSI Symposium 2008), both at unknown doses. Measured with Sr alone, in other stacks: the most negative of five caps of unknown dose (Kirsch et al., Applied Physics Letters, 2008), whose shifts were 0.25 to 0.6 V in size (Sivasubramani et al., VLSI Symposium 2007).", "limits": "There is no silicon channel, gate metal or fixed charge, and the layer was put at the interface by hand. The potentials have no explicit long-range electrostatics. PET-MAD's energies favour large dipoles more than r²SCAN's do, so it probably exaggerates differences between layers. The slab's free faces can set its gap. The melt's height is fixed by an assumed volume for each oxide, which the added thickness mostly repeats.", "note": "This is one small glass. Its step scatters from glass to glass by 0.6 to 1.2 V, depending on the layer, so only the mean of many is a prediction. A state's shares are as the DFT code divides it among the atoms, and another division would give other shares.", "zero_of_the_shifts": "The blank only adds HfO₂ to HfO₂, which should shift nothing, yet its vacuum step lies 0.41 ± 0.05 V from that of the stack with no layer, for an unknown cause. So the zero of these shifts is unsure by about that much, and those from the blank were mostly more negative than the measured ones.", "threshold_shift_of_all_cells_V": {"mean": -1.234, "standard_error": 0.091, "cells": 128, "mean_from_the_stack_with_no_layer": -0.824}, "r2SCAN": {"vacuum_step_hafnia_less_silica_eV": -1.301, "slab_gap_eV": 4.258, "highest_filled_state_shares": {"O": 0.94, "Si": 0.04, "Hf": 0.0, "Mg": 0.02, "Sr": 0.0}, "lowest_empty_state_shares": {"O": 0.56, "Si": 0.02, "Hf": 0.18, "Mg": 0.07, "Sr": 0.17}, "threshold_shift_V": -0.745, "largest_force_left_eV_per_angstrom": 0.118, "dopants": {"Mg": {"effective_coordination_number": 4.19, "oxygen_bond_angstrom": 1.999, "share_of_its_oxygens_on_Si": 0.41, "share_of_its_oxygens_on_Hf": 0.55}, "Sr": {"effective_coordination_number": 4.85, "oxygen_bond_angstrom": 2.487, "share_of_its_oxygens_on_Si": 0.32, "share_of_its_oxygens_on_Hf": 0.63}}, "Si_O_Si_bridges": 43, "oxygens_on_one_Si": 10, "O_O_bonds": 0}, "structure_from_the_learned_potentials": {"cell_angstrom": [10.5, 10.5, 29.0], "elements": "O O O O Si O O Si O O O Si O O Si O O Si O O O O O O O O O O Si O Si O Si O O Si O Si O O O O Si O Si O O Si O O Si Si Si O O Si O O O O O Si Si O Si Si O Si Si Si O O O O O O O O O O Hf Hf Hf Hf Hf O Hf O O Hf Hf O O O O O O O O Hf O O O Hf Hf O Hf O O Hf Hf O Hf O O Hf O O O O O O Hf O O Hf Hf Hf O O Hf Hf Hf O Hf O O O O O O O O O Mg Sr O O O O Mg Mg O Sr O O Mg O Sr O O O O Sr Sr Mg Sr Mg", "tags": "010000101011000010001100101101100111011101101010101010001111111000110110212121212221211122121222221122121221111222212111122112112111222211111221111111111111111111111111", "positions_angstrom": [[1.927, 1.31, 7.498], [7.898, 0.188, 13.743], [3.949, 4.829, 5.726], [0.362, 1.265, 5.377], [1.901, 1.433, 5.865], [4.692, 8.739, 5.242], [6.535, 7.179, 11.826], [2.369, 4.428, 5.856], [2.059, 1.385, 13.764], [0.579, 6.617, 7.3], [10.177, 6.61, 12.107], [2.463, 4.585, 12.779], [9.398, 4.539, 7.077], [5.057, 4.369, 7.927], [8.849, 8.543, 5.922], [2.846, 0.21, 5.35], [10.459, 9.198, 11.825], [0.757, 1.27, 8.614], [10.086, 7.746, 5.201], [2.122, 8.178, 5.721], [9.065, 0.84, 11.42], [6.228, 5.062, 10.072], [7.41, 8.107, 5.289], [7.438, 3.297, 8.303], [5.53, 2.579, 9.998], [5.612, 6.641, 6.536], [5.057, 8.099, 9.525], [2.04, 7.651, 11.331], [5.364, 5.053, 6.496], [9.878, 3.486, 11.549], [5.182, 1.14, 10.635], [6.166, 9.104, 7.36], [8.04, 3.655, 6.826], [4.064, 1.264, 11.832], [0.103, 4.981, 9.416], [9.004, 7.997, 9.09], [9.86, 1.13, 7.809], [9.844, 10.165, 10.652], [3.575, 3.454, 13.196], [0.895, 2.568, 9.561], [2.357, 2.89, 5.303], [8.651, 9.422, 9.808], [7.213, 6.084, 10.842], [6.804, 4.389, 6.015], [0.541, 3.833, 10.482], [1.598, 4.3, 7.312], [4.247, 8.334, 12.726], [5.981, 8.136, 6.053], [6.404, 0.309, 11.456], [1.528, 5.65, 5.102], [3.558, 1.776, 13.337], [9.491, 1.085, 6.222], [6.07, 3.807, 9.074], [8.904, 10.156, 5.77], [3.611, 9.394, 7.548], [0.962, 7.053, 5.783], [1.866, 4.293, 11.307], [0.005, 7.728, 9.666], [8.073, 6.807, 9.675], [0.612, 0.084, 9.722], [3.445, 5.939, 12.815], [7.711, 0.895, 12.332], [2.84, 7.543, 12.73], [8.875, 8.168, 7.496], [4.966, 9.235, 8.439], [0.256, 5.11, 7.815], [1.332, 4.744, 13.896], [8.544, 3.713, 12.462], [3.306, 9.262, 5.949], [0.415, 7.687, 11.248], [4.897, 0.136, 9.408], [8.444, 2.309, 6.002], [2.662, 6.624, 23.836], [2.687, 0.28, 20.139], [2.658, 1.375, 23.839], [6.118, 0.315, 20.271], [6.16, 9.064, 23.895], [2.727, 2.772, 20.029], [4.407, 1.414, 21.885], [1.906, 7.778, 13.994], [9.661, 5.253, 22.365], [4.41, 2.668, 23.469], [0.912, 7.916, 23.467], [9.812, 4.25, 18.532], [7.909, 7.917, 23.466], [0.917, 0.392, 18.204], [0.82, 7.032, 19.745], [9.725, 0.21, 20.198], [7.91, 1.417, 21.884], [0.911, 2.666, 23.468], [0.989, 1.651, 19.78], [2.661, 9.065, 23.898], [0.957, 8.314, 18.04], [0.912, 4.138, 22.079], [0.906, 1.416, 21.883], [2.661, 3.816, 23.896], [9.659, 6.621, 23.837], [7.908, 6.667, 21.882], [5.805, 6.391, 15.057], [2.662, 9.566, 18.346], [6.159, 6.623, 23.837], [9.661, 3.812, 23.89], [2.775, 5.542, 20.132], [2.663, 0.003, 22.37], [9.809, 9.648, 18.171], [6.16, 1.374, 23.839], [6.16, 5.253, 22.366], [9.512, 2.711, 19.763], [9.669, 5.577, 20.261], [7.802, 6.841, 19.687], [4.45, 1.67, 19.681], [7.91, 9.39, 22.079], [6.16, 0.003, 22.369], [9.661, 9.061, 23.89], [6.161, 3.815, 23.894], [7.941, 1.358, 19.85], [4.408, 6.664, 21.88], [4.411, 8.38, 18.176], [2.624, 8.061, 19.906], [4.386, 3.222, 18.186], [6.12, 5.46, 20.194], [4.41, 4.138, 22.08], [4.41, 7.915, 23.467], [7.897, 0.188, 18.205], [8.007, 5.264, 18.281], [7.911, 2.668, 23.468], [5.58, 7.523, 16.718], [6.15, 4.307, 18.377], [4.41, 9.388, 22.08], [4.767, 5.864, 17.984], [2.662, 4.272, 18.506], [4.427, 6.999, 19.797], [9.662, 0.003, 22.367], [0.914, 9.389, 22.08], [2.661, 5.253, 22.367], [7.91, 4.139, 22.078], [6.455, 2.701, 19.529], [6.683, 3.732, 16.502], [6.188, 8.025, 20.055], [9.453, 8.046, 19.504], [0.855, 5.63, 18.303], [9.661, 1.371, 23.84], [0.909, 6.664, 21.882], [7.234, 7.722, 17.709], [10.087, 5.619, 13.679], [1.29, 6.701, 16.106], [2.685, 9.68, 16.319], [8.965, 3.951, 14.001], [2.571, 4.56, 16.499], [7.452, 2.51, 12.422], [8.306, 4.783, 15.819], [6.129, 9.568, 18.7], [5.89, 9.327, 15.956], [1.032, 9.899, 14.523], [9.597, 9.806, 16.195], [7.907, 5.091, 11.93], [4.373, 0.079, 15.998], [9.395, 3.419, 16.751], [4.622, 4.053, 15.42], [9.432, 6.384, 15.334], [4.559, 1.509, 14.604], [1.053, 3.067, 18.251], [4.414, 0.46, 18.08], [8.116, 8.419, 14.894], [7.776, 1.416, 15.944], [5.312, 6.728, 13.246], [0.991, 2.979, 15.602], [5.493, 8.753, 11.234]]}, "structure_after_r2SCAN": {"cell_angstrom": [10.5, 10.5, 29.0], "elements": "O O O O Si O O Si O O O Si O O Si O O Si O O O O O O O O O O Si O Si O Si O O Si O Si O O O O Si O Si O O Si O O Si Si Si O O Si O O O O O Si Si O Si Si O Si Si Si O O O O O O O O O O Hf Hf Hf Hf Hf O Hf O O Hf Hf O O O O O O O O Hf O O O Hf Hf O Hf O O Hf Hf O Hf O O Hf O O O O O O Hf O O Hf Hf Hf O O Hf Hf Hf O Hf O O O O O O O O O Mg Sr O O O O Mg Mg O Sr O O Mg O Sr O O O O Sr Sr Mg Sr Mg", "tags": "010000101011000010001100101101100111011101101010101010001111111000110110212121212221211122121222221122121221111222212111122112112111222211111221111111111111111111111111", "positions_angstrom": [[1.927, 1.31, 7.498], [8.101, 0.201, 13.584], [3.949, 4.829, 5.726], [0.362, 1.265, 5.377], [1.901, 1.433, 5.865], [4.692, 8.739, 5.242], [6.843, 7.257, 11.709], [2.369, 4.428, 5.856], [2.315, 1.448, 13.602], [0.579, 6.617, 7.3], [10.461, 6.532, 11.946], [2.774, 4.579, 12.572], [9.398, 4.539, 7.077], [5.057, 4.369, 7.927], [8.849, 8.543, 5.922], [2.846, 0.21, 5.35], [10.598, 9.152, 11.779], [0.757, 1.27, 8.614], [10.086, 7.746, 5.201], [2.122, 8.178, 5.721], [9.214, 0.862, 11.283], [6.298, 5.115, 10.046], [7.41, 8.107, 5.289], [7.438, 3.297, 8.303], [5.568, 2.643, 10.0], [5.612, 6.641, 6.536], [5.061, 8.136, 9.553], [2.256, 7.717, 11.103], [5.364, 5.053, 6.496], [10.091, 3.486, 11.551], [5.308, 1.151, 10.513], [6.166, 9.104, 7.36], [8.04, 3.655, 6.826], [4.161, 1.155, 11.662], [0.152, 4.975, 9.408], [9.119, 7.964, 9.058], [9.86, 1.13, 7.809], [9.949, 10.109, 10.613], [3.899, 3.445, 12.94], [0.966, 2.55, 9.547], [2.357, 2.89, 5.303], [8.711, 9.329, 9.859], [7.39, 6.078, 10.75], [6.804, 4.389, 6.015], [0.692, 3.845, 10.435], [1.598, 4.3, 7.312], [4.496, 8.352, 12.555], [5.981, 8.136, 6.053], [6.564, 0.366, 11.325], [1.528, 5.65, 5.102], [3.807, 1.78, 13.138], [9.491, 1.085, 6.222], [6.096, 3.853, 9.066], [8.904, 10.156, 5.77], [3.611, 9.394, 7.548], [0.962, 7.053, 5.783], [2.082, 4.296, 11.14], [0.146, 7.769, 9.572], [8.262, 6.688, 9.544], [0.686, 0.032, 9.657], [3.724, 5.946, 12.517], [7.873, 0.934, 12.202], [3.11, 7.539, 12.462], [8.875, 8.168, 7.496], [4.966, 9.235, 8.439], [0.256, 5.11, 7.815], [1.693, 4.718, 13.74], [8.729, 3.733, 12.393], [3.306, 9.262, 5.949], [0.629, 7.685, 11.128], [5.043, 0.192, 9.266], [8.444, 2.309, 6.002], [3.267, 6.592, 23.508], [3.286, 0.237, 19.806], [3.263, 1.342, 23.511], [6.711, 0.266, 19.941], [6.764, 9.032, 23.566], [3.321, 2.728, 19.722], [5.012, 1.382, 21.556], [2.163, 7.728, 13.722], [10.265, 5.22, 22.036], [5.015, 2.635, 23.141], [1.516, 7.884, 23.138], [10.399, 4.212, 18.277], [8.514, 7.885, 23.138], [1.512, 0.376, 17.85], [1.382, 7.011, 19.428], [10.328, 0.166, 19.853], [8.514, 1.384, 21.556], [1.515, 2.634, 23.139], [1.586, 1.611, 19.458], [3.265, 9.032, 23.57], [1.515, 8.286, 17.721], [1.516, 4.106, 21.75], [1.511, 1.383, 21.554], [3.265, 3.783, 23.568], [10.264, 6.589, 23.508], [8.512, 6.634, 21.554], [6.142, 6.268, 14.797], [3.242, 9.515, 18.026], [6.763, 6.591, 23.508], [10.265, 3.78, 23.562], [3.383, 5.508, 19.843], [3.267, -0.03, 22.042], [10.392, 9.629, 17.867], [6.764, 1.342, 23.511], [6.765, 5.221, 22.037], [10.105, 2.664, 19.482], [10.249, 5.558, 19.941], [8.374, 6.812, 19.354], [5.04, 1.615, 19.35], [8.514, 9.357, 21.75], [6.765, -0.029, 22.041], [10.265, 9.029, 23.562], [6.765, 3.782, 23.565], [8.525, 1.318, 19.533], [5.013, 6.632, 21.551], [4.997, 8.351, 17.886], [3.191, 8.024, 19.576], [4.968, 3.167, 17.896], [6.723, 5.43, 19.883], [5.014, 4.105, 21.751], [5.014, 7.883, 23.138], [8.472, 0.148, 17.889], [8.584, 5.211, 17.96], [8.515, 2.635, 23.139], [6.094, 7.445, 16.421], [6.704, 4.263, 18.103], [5.015, 9.355, 21.752], [5.3, 5.812, 17.721], [3.265, 4.249, 18.223], [5.006, 6.973, 19.496], [10.266, -0.03, 22.039], [1.519, 9.357, 21.752], [3.265, 5.22, 22.038], [8.514, 4.107, 21.749], [7.05, 2.655, 19.223], [7.211, 3.675, 16.254], [6.779, 7.993, 19.747], [10.017, 8.02, 19.181], [1.45, 5.593, 18.02], [10.265, 1.338, 23.511], [1.514, 6.631, 21.554], [7.769, 7.647, 17.386], [10.443, 5.548, 13.528], [1.812, 6.609, 15.814], [3.279, 9.557, 16.01], [9.183, 3.977, 13.905], [3.164, 4.519, 16.219], [7.624, 2.542, 12.335], [8.799, 4.809, 15.729], [6.719, 9.519, 18.368], [6.398, 9.199, 15.592], [1.537, 9.878, 14.376], [10.123, 9.833, 15.895], [8.075, 5.08, 11.824], [4.935, -0.01, 15.657], [9.949, 3.376, 16.514], [5.176, 3.941, 15.119], [9.91, 6.38, 15.176], [4.865, 1.477, 14.333], [1.636, 3.052, 17.976], [4.994, 0.419, 17.735], [8.639, 8.428, 14.586], [8.398, 1.486, 15.698], [5.57, 6.75, 13.06], [1.541, 2.919, 15.441], [5.798, 8.825, 11.144]]}, "run_times": ["melt and quench of 2 cells with the learned potential PET-MAD, 64 runs (168 atoms): 3,238 to 5,884 s each on 4 vCPUs (AMD EPYC, Intel Xeon).", "r²SCAN relaxation, 128 runs (168 atoms): 125 to 979 s each on 16 vCPUs (AMD EPYC, Intel Xeon).", "HSE06 single point, 4 runs (168 atoms): 448 to 914 s each on 16 vCPUs (AMD EPYC, Intel Xeon)."]}